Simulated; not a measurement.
{"formula": "Au", "space_group": "P6_3/mmc", "property": "plasma frequency and Fermi velocity", "method": {"name": "r²SCAN", "program": "The DFT code and BoltzTraP2 26.3.1", "known_error": "In our tests on 28 metals, its plasma frequencies missed the measured ones by 13% in the median and were mostly too high, most of all in the magnets Fe and FeSn, at 1.7 and 2.6 times the measured."}, "notes": ["BoltzTraP2 interpolated the bands from 903 irreducible k-points. The sums over the Fermi surface are at 300 K, without spin–orbit coupling. The plasma frequency is Drude's, unscreened. All electrons are taken to have one mean free path λ, which isn't calculated. Correlations that make electrons heavier are left out."], "structure": {"cell": {"a": 2.888, "c": 4.866}, "sites": [["Au", "2c", "1/3", "2/3", 0.25]], "relaxed_in": "r²SCAN", "starting_structure": "a calculated one from the Open Quantum Materials Database"}, "values": {"plasma_frequency_eV": 9.11, "rms_fermi_velocity_1e5_m_per_s": 14.2, "resistivity_times_mean_free_path_1e-16_ohm_m2": 8.46, "lowest_plasma_frequency_eV": 8.99, "highest_plasma_frequency_eV": 9.17, "resistivity_times_mean_free_path_along_best_axis_1e-16_ohm_m2": 8.22, "resistivity_times_mean_free_path_along_worst_axis_1e-16_ohm_m2": 8.98}, "measured": ["Measured on Au (Fm-3m): plasma energy 9 eV (Drude, interband term separate).", "Measured on Au (Fm-3m): plasma energy 9 eV.", "Measured on Au (Fm-3m): plasma energy 8.9 eV (Drude fit with constant interband permittivity)."], "ground_state": {"method": "r²SCAN", "program": "dft", "energy_above_hull_meV_per_atom": 7, "magnetic_order": "none"}, "notes_on_the_results": {"notes": ["The plasma frequency is 9.17 eV in the ab plane and 8.99 along c, with a root mean square of 9.11. On their own k-mesh, these sums have 0.28 states per eV and atom at the Fermi level.", "The resistivity times λ is 8.22 × 10⁻¹⁶ Ω m² in the ab plane and 8.98 along c, with a harmonic mean of 8.46.", "The remaining notes are on the crystal's structure and ground state.", "The crystal's relaxation began in space group Cmcm with 2 atoms in the primitive cell, and ended within 0.03 Å of the higher symmetry of space group P6_3/mmc.", "The crystal lies 7 meV per atom above another structure of this formula, one from the Materials Project in space group Fm-3m."]}, "run_times": {"this_property": ["r²SCAN single point with band energies, 3 runs (2 atoms, 1,200 k-points): from 9 s (bands at 333 k-points) to 10 s (bands at 903 k-points) on 4 vCPUs (AMD EPYC), summing to 28 s.", "BoltzTraP2, band interpolation and Boltzmann transport, 2 runs (2 atoms, 2 bands): 6 s (333 irreducible k-points) and 7 s (903 irreducible k-points) on 4 vCPUs (Intel Xeon).", "Together these used 2.7 vCPU-minutes."]}}